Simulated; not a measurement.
{"formula": "TaMn4Pt", "space_group": "F-43m", "property": "altermagnetism and spin splitting", "method": {"name": "r²SCAN", "program": "dft", "known_error": "Its classing of a given order agreed with a second analysis for all 137 antiferromagnets in our tests, so it is as sure as the calculated order and structure."}, "notes": ["The values leave out spin–orbit coupling.", "The remaining notes are on the crystal's structure and ground state.", "r²SCAN can give a metal moments that are too large, or that the real one lacks, and can choose the wrong order."], "caution": "The crystal's structure or ground state is in some doubt; see the notes after the results.", "values": {"is_altermagnet": false, "largest_spin_moment_within_a_sphere_μB": 2.81, "best_other_order_less_best_altermagnet_meV_per_magnetic_atom": -40}, "structure": {"cell": {"a": 6.901}, "sites": [["Ta", "4a", 0, 0, 0], ["Mn", "16e", 0.6235, 0.6235, 0.6235], ["Pt", "4c", 0.25, 0.25, 0.25]], "relaxed_in": "r²SCAN", "starting_structure": "a calculated one from the Alexandria database"}, "ground_state": {"method": "r²SCAN", "program": "dft", "energy_above_hull_meV_per_atom": 220, "magnetic_order": "antiferromagnetic"}, "notes_on_the_results": {"notes": ["In the calculated order, spins are opposed in 2/3 of the Mn–Mn pairs at 2.41 Å and in none at 2.47 Å. The real crystal's pattern can be another.", "It isn't an altermagnet, since a translation takes one spin's atoms to the other's, which makes the two spins' bands the same at every k-point. Of the orders that were searched, the best altermagnet lies 40 meV per Mn higher. That compares the best order of each sort on the structure and k-points of the search's rougher runs, and so leaves out what each gains by relaxing.", "The remaining notes are on the crystal's structure and ground state.", "In its magnetic order, a distortion strains the crystal by up to 0.8% and shifts atoms by up to 0.04 Å, which is averaged out in the structure that is given."]}}